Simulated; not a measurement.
{"formula": "SrLaMg2", "space_group": "P4/mmm", "property": "Bader charges", "method": {"name": "r²SCAN, with Bader's analysis of the density", "program": "our DFT code", "known_error": "In our tests on over 100 crystals, our DFT code's and VASP's mean charges of an element differed by 0.01 e in the median, and by about 0.3 e at most, in perchlorates, where our DFT code's match a calculation with all the electrons."}, "notes": ["A Bader charge is not an oxidation state: in a salt it's usually smaller, and in an alloy it also counts how the atoms share the space.", "Our own script averages the atoms' charges, and gives any maximum of the density on a bond between two like atoms of a non-metal or metalloid to those atoms.", "Electrons between the atoms, as in an electride, count as an atom's unless the density has a maximum there."], "caution": "The crystal's structure or ground state is in some doubt; see the notes after the results.", "structure": {"cell": {"a": 5.794, "c": 4.056}, "sites": [["Sr", "1a", 0, 0, 0], ["La", "1c", 0.5, 0.5, 0], ["Mg", "2e", 0, 0.5, 0.5]], "relaxed_in": "r²SCAN", "starting_structure": "a calculated one from the Alexandria database"}, "values": {"mean_charges_e": {"Sr": 1.13, "La": 0.66, "Mg": -0.89}, "mean_basin_volumes_Å3": {"Sr": 24.1, "La": 35.5, "Mg": 38.2}}, "ground_state": {"method": "r²SCAN", "program": "our DFT code", "energy_above_hull_meV_per_atom": 43, "magnetic_order": "antiferromagnetic", "kind_of_order_is_decided_in_this_method": false}, "notes_on_the_results": {"notes": ["The remaining notes are on the crystal's structure and ground state.", "Another structure of this formula, one from Alexandria in space group P4/mmm too but with its atoms arranged differently, lies 7 meV per atom below the crystal.", "The magnetic order is undecided, since the lowest states are too close to rank with confidence. Only some starts reach its moments, and DFT often gives such a metal moments that the real one lacks, so this one's may not be real."]}, "run_times": {"this_property": ["Our DFT code, r²SCAN single point with Bader charges, 2 runs (8 atoms, 768 k-points, spin-polarised): 33 to 46 s each on 16 vCPUs."]}}